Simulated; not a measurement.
{"formula": "AgF2", "space_group": "Cmce", "property": "infrared spectrum", "method": {"name": "PBEsol+U (U = 5 eV on Ag), from the harmonic vibrations at Γ and the Born charges", "program": "dft", "known_error": "In our tests of r²SCAN on 200 measured infrared and Raman lines of 41 crystals, half of the frequencies were within 1.6% and nine in ten within 7%, soft ones worst, but no intensity was compared with a measurement; none of those tests was in PBEsol+U."}, "notes": ["The magnetic order has less symmetry than the atoms, and the modes are averaged over its domains, so any splitting that it causes is left out.", "The lines are at their harmonic, transverse frequencies. Stability away from Γ wasn't calculated. Only some are described one by one, mostly the strongest. Intensities are areas, averaged over directions and for a mole of the formula as it's written. A relative one has the largest as 100. Brackets give the direction of the field that is absorbed. Only the main shares of the kinetic energy are given. A line with no motion named may still stretch bonds.", "The remaining notes are on the crystal's structure and ground state.", "r²SCAN can choose the wrong magnetic order, or give one to a crystal that really has none."], "caution": "Some of these results are doubtful; see the notes after them.", "values": {"infrared_active_lines": 7, "strongest_line_cm-1": 424, "its_intensity_km_per_mol": 307, "total_intensity_km_per_mol": 726, "highest_polar_longitudinal_frequency_cm-1": 498, "lines": [{"frequency_cm-1": 82, "symmetry": "B1u (∥ c)", "relative_intensity": 2, "raman_active": false, "kinetic_energy": "Ag 94%"}, {"frequency_cm-1": 119, "symmetry": "B2u (∥ b)", "relative_intensity": 14, "raman_active": false, "kinetic_energy": "Ag 69%, F 31%"}, {"frequency_cm-1": 189, "symmetry": "B1u (∥ c)", "relative_intensity": 13, "raman_active": false, "kinetic_energy": "F 82%, Ag 18%"}, {"frequency_cm-1": 294, "symmetry": "B2u (∥ b)", "relative_intensity": 24, "raman_active": false, "kinetic_energy": "Ag 57%, F 43%"}, {"frequency_cm-1": 424, "symmetry": "B3u (∥ a)", "relative_intensity": 100, "raman_active": false, "kinetic_energy": "F 82%, Ag 18%", "motion": "stretches Ag–F"}, {"frequency_cm-1": 436, "symmetry": "B1u (∥ c)", "relative_intensity": 82, "raman_active": false, "kinetic_energy": "F 85%", "motion": "stretches Ag–F"}], "all_absorbing_lines_cm-1": [82, 119, 139, 189, 294, 424, 436], "their_relative_intensities": [2, 14, 2, 13, 24, 100, 82]}, "structure": {"cell": {"a": 5.653, "b": 5.722, "c": 5.173}, "sites": [["Ag", "4a", 0, 0, 0], ["F", "8e", 0.25, 0.1473, 0.25]], "relaxed_in": "r²SCAN", "starting_structure": "a calculated one from the Materials Project"}, "ground_state": {"method": "r²SCAN", "program": "dft", "energy_above_hull_meV_per_atom": 0, "magnetic_order": "antiferromagnetic"}, "notes_on_the_results": {"notes": ["Perturbation theory here doesn't take r²SCAN with spin, so the crystal was relaxed again in PBEsol+U, with a U of 5 eV on Ag. These results are for that crystal, and the structure that is given is the one from which it began. The new cell is 0.3% smaller, and its gap on the k-mesh is 1.39 eV.", "By symmetry, the optical modes are Ag + 2B1g + B2g + 2B3g, seen in Raman spectra alone; 3B1u + 2B2u + 2B3u, seen in infrared spectra alone; and 2Au, seen in neither.", "The second strongest line, at 436 cm⁻¹, is 82% as strong as the strongest, so a small error could make them change places.", "The Born charges, as means over directions and each element's atoms, are 2.37 for Ag and −1.19 for F.", "The remaining notes are on the crystal's structure and ground state.", "The crystal's relaxation began in space group P2_1/c with 6 atoms in the primitive cell, and ended within 0.03 Å of the higher symmetry of space group Cmce.", "Without a U, the gap in r²SCAN of a compound with moments on an open d shell can be several times too narrow."]}, "run_times": {"this_property": ["PBEsol+U single point, 4 runs (6 atoms, spin-polarised): from 11 s (96 k-points) to 13 s (72 k-points, light settings) on 4 vCPUs (Intel Xeon), summing to 49 s.", "PBEsol+U search for the lowest filling of the orbitals, 2 runs (6 atoms, 36 k-points, spin-polarised, light settings): 4 to 5 s each on 4 vCPUs (Intel Xeon).", "PBEsol+U relaxation (6 atoms, 96 k-points, spin-polarised, 8 steps): 2.1 min on 4 vCPUs (Intel Xeon).", "PBEsol+U relaxation (6 atoms, 450 k-points, spin-polarised, 3 steps): 32 s on 16 vCPUs (AMD EPYC).", "PBEsol+U single point with band energies, 2 runs (6 atoms, 450 k-points, spin-polarised): 19 s (bands at 149 k-points) and 23 s (bands at 336 k-points) on 16 vCPUs (AMD EPYC).", "PBEsol+U single point with band energies (6 atoms, 450 k-points, bands at 45 k-points, spin-polarised): 51 s on 4 vCPUs (AMD EPYC).", "PBEsol+U DFPT Γ-point phonons, permittivity and Born charges with their ground state (6 atoms, 200 k-points, 800-point k-mesh for the field's response in a reduced basis, spin-polarised): 4.1 min on 16 vCPUs (Intel Xeon).", "Together these used 1.7 vCPU-hours."]}}